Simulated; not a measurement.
{"formula": "SnVBr4", "space_group": "P2/m", "property": "Mössbauer parameters", "of": {"nucleus": "119Sn"}, "method": {"name": "r²SCAN+rVV10", "program": "dft", "known_error": "In our tests its isomer shifts missed 27 measured ones by 0.12 mm/s on average, and its splittings were typically a quarter off, and too large for tin(II)."}, "notes": ["The parameters are for atoms at rest. Velocities are for the γ ray of 23.87 keV. They are calculated without the U, on the structure and in the magnetic order that r²SCAN+U+rVV10 gave. The splitting has the sign of eQVzz, for the excited level's tabulated quadrupole moment Q of −132 mb (Stone, IAEA, INDC(NDS)-0833, 2021).", "The hyperfine field rests on the calculated magnetic order, leaves out its orbital and dipolar parts, and isn't given as a value. At Sb in Pd₂MnSb it was 15% too large (Phys. Rev. C 13, OSTI 7362589).", "The isomer shift is against CaSnO₃ or SnO₂, from the density at the nucleus by a straight line that is fitted to the measured shifts of 27 sites. How well it ranks similar crystals hasn't been tested.", "Spin–orbit coupling is left out, which can move the gradients at and beside Sn. In our tests it moved some heavy elements' by next to nothing, and Bi's in Bi₂Se₃ by over half.", "The gradients are those of the magnetic state, whose order, uneven filling of the orbitals or slight distortion can give a site a gradient or an asymmetry that the structure's symmetry forbids.", "The remaining notes are on the crystal's structure and ground state.", "In our tests on five chlorides and bromides, the gap in r²SCAN with a U was up to 1.5 eV too narrow.", "r²SCAN+U+rVV10 can choose the wrong magnetic order, or give one to a crystal that really has none."], "caution": "The crystal's structure or ground state is in some doubt; see the notes after the results.", "structure": {"cell": {"a": 6.217, "b": 3.975, "c": 7.21, "beta": 91.92}, "sites": [["Sn", "1a", 0, 0, 0], ["V", "1f", 0, 0.5, 0.5], ["Br", "2m", 0.2377, 0, 0.3632], ["Br", "2n", 0.2632, 0.5, 0.8022]], "relaxed_in": "r²SCAN+U+rVV10 (U = 1 eV on V)", "starting_structure": "a calculated one from the Open Quantum Materials Database"}, "values": {"sites": {"Sn": {"isomer_shift_mm_per_s": 4.25, "quadrupole_splitting_mm_per_s": 0.31, "Vzz_1e21_V_per_m2": -3.45, "asymmetry": 0.74, "Vzz_axis": "at 40° to its shortest bond (to Br)", "contact_hyperfine_field_T": null}}}, "ground_state": {"method": "r²SCAN+U+rVV10", "program": "dft", "energy_above_hull_meV_per_atom": 53, "magnetic_order": "ferromagnetic", "kind_of_order_is_decided_in_this_method": false}, "notes_on_the_results": {"notes": ["At Sn the calculation gives a contact hyperfine field of +5.3 T, counted as positive along the crystal's net spin moment.", "By Löwdin's projections, Sn's valence shell holds 1.97 s and 1.47 p electrons, of which the p orbital along the axis of Vzz holds 0.53 electrons, and the two across it 0.47 each on average. These counts move charge from anions to cations, so they compare only between sites with like neighbours, and to about 0.03 electron. In our tests an imbalance of under 0.2 electron followed the gradient poorly. In a few test crystals an s electron was worth about +3.6 mm/s of shift, and a p electron −0.4.", "The remaining notes are on the crystal's structure and ground state.", "The magnetic order is undecided, since the lowest states are too close to rank with confidence.", "The gap depends on the order: in r²SCAN+U+rVV10 and on the same k-points, another state, with opposed spins and no net moment, has a gap that is 0.18 eV wider."]}, "run_times": {"this_property": ["r²SCAN+rVV10 single point (6 atoms, 48 k-points, spin-polarised): 13 s on 4 vCPUs (Intel Xeon).", "r²SCAN+rVV10 single point (6 atoms, 210 k-points, spin-polarised): 9 s on 16 vCPUs (Intel Xeon).", "r²SCAN+rVV10 single point with electric field gradients (6 atoms, 210 k-points, spin-polarised): 15 s on 16 vCPUs (Intel Xeon).", "r²SCAN+rVV10 single point (6 atoms, 210 k-points, spin-polarised): 19 s on 16 vCPUs (Intel Xeon).", "Together these used 12 vCPU-minutes."]}}